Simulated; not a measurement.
{"material": "amorphous In₄₀Zn₃₇Zr₂₃ oxide", "nominal_atomic_percent": {"In": 16.46, "O": 58.85, "Zn": 15.23, "Zr": 9.47}, "how_its_cells_were_made": "The learned potential PET-MAD-S 1.6 cooled 6 melts of about 98 atoms (starting temperature 3800 to 4200 K) at 84 to 250 K/ps, with its pressure corrected to DFT's, to 45% of their starting temperature, and then to 300 K in a few ps. VASP, in r²SCAN+rVV10 without spin, then relaxed each glass's atoms and volume at 0 K. Springs kept the hot anions from pairing. So fast a quench leaves more disorder than a real glass has, and the composition may really crystallise or unmix.", "cell": "Number 4 of 6. One cell's values scatter about the glass's.", "atoms_in_the_cell": {"In": 16, "O": 57, "Zn": 15, "Zr": 9}, "structure": {"method": "A learned potential's quench, last relaxed in r²SCAN+rVV10 by our DFT code.", "cubic_cell_side_angstrom": 10.674, "positions_angstrom": {"In": [[6.98, 6.94, 3.49], [3.99, 3.81, 8.33], [8.29, 4.14, 4.99], [0.56, 5.01, 7.22], [3.33, 6.78, 9.49], [5.12, 1.72, 0.37], [7.94, 2.76, 1.52], [0.48, 8.49, 0.33], [10.02, 2.84, 9.16], [1.6, 9.68, 4.04], [9.2, 5.64, 1.51], [7.76, 0.55, 6.23], [8.36, 10.52, 0.72], [0.24, 6.81, 4.73], [3.03, 6.72, 2.35], [6.04, 9.2, 8.76]], "O": [[1.79, 2.97, 4.7], [9.9, 0.88, 10.38], [8.78, 1.58, 7.98], [6.94, 6.15, 1.41], [4.77, 2.29, 4.06], [10.33, 1.93, 2.34], [8.79, 9.73, 4.91], [6.1, 3.91, 9.3], [8.92, 4.05, 2.86], [10.36, 4.69, 4.94], [7.12, 1.43, 10.56], [7.16, 8.83, 2.56], [7.37, 9.07, 10.41], [2.41, 8.25, 8.23], [10.17, 9.78, 1.69], [5.89, 3.32, 1.59], [7.84, 0.87, 2.47], [3.82, 5.48, 0.55], [0.83, 4.9, 1.79], [1.96, 10.3, 10.34], [5.94, 10.59, 5.02], [4.61, 5.94, 7.98], [3.49, 4.97, 3.3], [4.36, 7.22, 5.32], [10.23, 8.91, 9.11], [4.49, 0.0, 9.85], [1.35, 7.69, 3.16], [2.21, 2.52, 1.93], [6.12, 1.6, 7.2], [7.33, 4.79, 6.81], [6.43, 5.05, 4.3], [4.57, 9.66, 7.3], [0.97, 2.67, 10.38], [6.86, 7.44, 5.58], [9.76, 6.98, 0.16], [7.19, 6.96, 8.72], [0.35, 0.59, 4.7], [4.44, 3.86, 6.27], [1.01, 0.02, 7.62], [2.21, 10.48, 2.21], [8.39, 2.11, 5.03], [8.62, 4.04, 10.65], [4.81, 8.16, 10.17], [9.99, 7.06, 6.66], [2.35, 7.76, 0.54], [2.16, 4.95, 9.05], [0.61, 2.92, 7.34], [4.49, 8.21, 2.2], [1.32, 8.53, 5.69], [9.16, 6.94, 3.37], [3.68, 2.85, 10.15], [1.92, 5.84, 5.97], [7.76, 9.6, 7.58], [9.66, 4.8, 8.46], [3.2, 1.56, 7.39], [3.0, 0.39, 5.01], [4.78, 0.33, 1.9]], "Zn": [[5.15, 3.97, 3.26], [6.22, 7.93, 0.93], [3.34, 1.36, 3.13], [9.8, 0.02, 8.55], [2.96, 4.46, 5.08], [7.02, 2.08, 8.76], [5.37, 8.86, 5.62], [6.26, 10.52, 3.12], [8.68, 7.86, 9.47], [9.32, 0.88, 3.83], [8.48, 8.25, 6.29], [0.5, 8.51, 7.45], [9.09, 8.92, 3.17], [5.69, 4.91, 0.49], [2.86, 7.54, 6.42]], "Zr": [[1.36, 1.5, 6.16], [2.92, 10.36, 8.41], [7.71, 5.1, 8.77], [0.89, 1.01, 0.99], [0.48, 3.53, 3.25], [4.66, 1.43, 5.84], [2.26, 4.03, 0.44], [5.56, 5.79, 6.22], [3.68, 9.54, 0.85]]}}, "density": {"method": "The volume that VASP's r²SCAN+rVV10 gave after the learned potential's quench.", "known_error": "It was 4% from the measured density (root mean square) in 45 oxide glasses and dense films.", "g_per_cm3": 6.21}, "thermal_conductivity": {"method": "Calculated by the harmonic theory of Allen and Feldman, in r²SCAN+rVV10 without spin, by our plane-wave PAW DFT code. That relaxed the cell's atoms again at its volume, to 0.003 eV/Å, and found its force constants by perturbation theory, at 500 eV and Γ. They were interpolated to 4×4×4 wavevectors, with the long-ranged forces of the Born charges. A mode's diffusivity sums its couplings to the others by the heat flux, and we gave that sum's delta function a Gaussian's standard deviation of 1 meV, which is four spacings of the lower half of the modes. The modes have Bose–Einstein statistics, and the structure is frozen at every temperature. Anharmonicity, the long free paths of sound waves, any electrons' heat and a film's interfaces are left out.", "known_error": "It usually reads low, and it failed its check on films. For about 55 bulk oxide glasses at room temperature, it gave a median 0.8 of the measured value, and 0.65 to 1.1 for eight in ten. About a quarter of those were measured as diffusivities, which we multiplied by our own heat capacities. For 19 oxide and nitride films the median was 0.8 too, but that range was 0.5 to 1.6, and it predicted the changes between one laboratory's films no better than assuming none. In–Zn and In–Ga–Zn oxides read 0.45 to 0.75, and no oxide of Hf or Zr could be checked. Other temperatures are nearly unchecked, and the cold values can be much lower still, as Si₃N₄'s was at 100 K.", "at_300_k_w_per_m_k": 0.86, "along_x_y_and_z_at_300_k_w_per_m_k": [0.816, 0.857, 0.908], "by_temperature_w_per_m_k": {"100 K": 0.47, "150 K": 0.629, "200 K": 0.737, "250 K": 0.81, "300 K": 0.86, "400 K": 0.92, "500 K": 0.952, "600 K": 0.971}}, "dielectric_response": {"method": "Perturbation theory in r²SCAN+rVV10 by our DFT code, on a shifted 2×2×2 mesh, with the ions' part from the harmonic modes at Γ. One soft mode can dominate that part in a cell.", "known_error": "These weren't themselves checked against measurements. In 356 oxide cells both constants were a median 2% above those of a method in VASP, whose static constant erred by about 25% against measured oxides. That one was 1.6 to 1.8 times too high for five of nine films with much La or Zr, and only 0.4 to 0.6 of the four highest measured constants, those of Nb₂O₅, SrTa₂O₆, LaLuO₃ and a bismuth borate.", "electronic_dielectric_constant": 4.49, "static_dielectric_constant": 22.8, "mean_born_charges_e": {"In": 3.33, "O": -2.28, "Zn": 2.16, "Zr": 4.93}}, "notes_on_the_results": {"remarks": ["1 of the 6 melts showed Bragg peaks at first, and ended amorphous only when cooled again, faster."]}, "run_times": ["r²SCAN+rVV10 relaxation, perturbation theory with a field and Allen–Feldman sums in our DFT code (97 atoms): 651 s on 16 vCPUs (AMD EPYC)."]}